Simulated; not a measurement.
{"formula": "WMoTe3Se", "space_group": "P3m1", "property": "relaxed structure and formation energy", "method": {"name": "r²SCAN+rVV10", "program": "our DFT code", "known_error": "On layered crystals in our tests, it missed measured formation enthalpies by 0.08 eV per atom and volumes by 1.9% on average. Its competing phases and elements may have used any of our builds. Put on one zero, their energies agreed within 0.13 meV per atom in nine of ten, but about one magnetic run in fifty ended in another state."}, "notes": ["A learned potential took the relaxation's first steps, and DFT finished it. No distortion of lower symmetry was looked for, except any that an order of spins or orbitals brings, so the crystal may be unstable against one.", "The values with spin–orbit coupling rest on a further run, with no atom moved. All the others leave it out. In our tests on six compounds, our DFT code and VASP differed by 0.01 eV per atom on average in the coupling's effect on the formation energy.", "The hull is built from a list of measured and predicted phases of these elements, in the same method. Most of those were relaxed by a learned potential and then loosely by DFT, which in a few left the potential's cell as it was.", "In our tests the cohesive energies of 22 transition metals missed by 0.4 eV per atom on average, and a compound carries its elements' errors in proportion.", "A label such as W1 counts that element's sites, in the structure's order.", "The formation energy is relative to bcc W, bcc Mo, trigonal Te and trigonal Se.", "Its two gaps alone don't show whether spin–orbit coupling has inverted the bands.", "With spin–orbit coupling a gap in r²SCAN+rVV10 is usually too narrow, unless the bands are inverted, so it needn't be nearer the real one than the gap without."], "caution": "Some of these results are doubtful; see the notes after them.", "structure": {"cell": {"a": 3.474, "c": 27.92}, "sites": [["W", "1a", 0, 0, 0], ["W", "1b", "1/3", "2/3", 0.2434], ["Mo", "1a", 0, 0, 0.5001], ["Mo", "1b", "1/3", "2/3", 0.7566], ["Te", "1a", 0, 0, 0.1781], ["Te", "1a", 0, 0, 0.3088], ["Te", "1a", 0, 0, 0.6914], ["Te", "1a", 0, 0, 0.8217], ["Te", "1b", "1/3", "2/3", 0.4349], ["Te", "1b", "1/3", "2/3", 0.5653], ["Se", "1b", "1/3", "2/3", 0.0576], ["Se", "1b", "1/3", "2/3", 0.9424]], "relaxed_in": "r²SCAN+rVV10", "before_relaxation": {"source": "a calculated one from the Alexandria database", "space_group": "P3m1", "cell": {"a": 3.492, "c": 29.504}, "sites": [["W", "1a", 0, 0, 0], ["W", "1b", "1/3", "2/3", 0.2451], ["Mo", "1a", 0, 0, 0.4993], ["Mo", "1b", "1/3", "2/3", 0.7532], ["Te", "1a", 0, 0, 0.1827], ["Te", "1a", 0, 0, 0.3077], ["Te", "1a", 0, 0, 0.691], ["Te", "1a", 0, 0, 0.8153], ["Te", "1b", "1/3", "2/3", 0.4371], ["Te", "1b", "1/3", "2/3", 0.5614], ["Se", "1b", "1/3", "2/3", 0.055], ["Se", "1b", "1/3", "2/3", 0.945]]}}, "values": {"formation_energy_eV_per_atom": -0.301, "energy_above_hull_meV_per_atom": 34, "cohesive_energy_eV_per_atom": 4.4, "band_gap_eV": 0.42, "gap_is_direct": true, "least_direct_gap_eV": 0.42, "density_g_per_cm3": 8.44, "volume_Å3_per_atom": 24.32, "magnetic_order": "none", "formation_energy_with_spin_orbit_eV_per_atom": -0.283, "band_gap_with_spin_orbit_eV": 0.17, "least_direct_gap_with_spin_orbit_eV": 0.17, "dimensions_of_bonding": 2, "is_polar": true, "nearest_neighbours_Å": {"W–Se": 2.57, "Mo–Te": 2.71, "W–Te": 2.71}, "neighbours": {"W1": "6 Se at 2.57 Å and 6 W at 3.47 Å [WSe₆ trigonal prism]", "W2": "6 Te at 2.71 Å and 6 W at 3.47 Å [WTe₆ trigonal prism]", "Mo1 and Mo2": "6 Te at 2.71 Å [MoTe₆ trigonal prism]", "Te1 and Te2": "3 W at 2.71 Å", "Te3, Te4, Te5 and Te6": "3 Mo at 2.71 Å", "Se1 and Se2": "3 W at 2.57 Å"}, "shortest_distances_of_other_pairs_Å": {"Mo–Mo": 3.47}, "lowest_mixture_of_other_formulas": [{"formula": "MoTe2", "space_group": "P6_3/mmc", "share_of_atoms": 0.5, "formation_energy_eV_per_atom": -0.306, "structure_is_from": "the Materials Project"}, {"formula": "WSe2", "space_group": "P6_3/mmc", "share_of_atoms": 0.25, "formation_energy_eV_per_atom": -0.614, "structure_is_from": "the Materials Project"}, {"formula": "WTe2", "space_group": "Pmn2_1", "share_of_atoms": 0.25, "formation_energy_eV_per_atom": -0.115, "structure_is_from": "the Materials Project"}], "energy_above_that_mixture_meV_per_atom": 34}, "notes_on_the_results": {"notes": ["With a gap as narrow as this crystal's, r²SCAN+rVV10 can put the wrong valley lowest, as it does in Ge.", "Through its 6 Se, W1 shares edges with 6 W. Through its 6 Te, W2 shares edges with 6 W. Through its 6 Te, each Mo shares edges with 6 Mo.", "The strongest bonds, judged by their lengths, form layers, and the shortest contact between those is Te–Se at 3.92 Å.", "Another structure of this formula, one from the Materials Project in space group P3m1 too but with its atoms arranged differently, lies 20 meV per atom above the crystal.", "No moments survive from a start with parallel spins.", "The band gap is direct, at K.", "In r²SCAN+rVV10, a gap as narrow as this crystal's is often half the real one, or less."]}, "run_times": {"relaxation_and_ground_state": ["The learned potential PET-MAD, first guess at the structure, which DFT may not use (12 atoms): 9 s on 4 vCPUs (AMD EPYC).", "Our DFT code, r²SCAN+rVV10 single point, 3 runs (12 atoms): from 15 s (49 k-points) to 26 s (216 k-points) on 4 vCPUs (AMD EPYC), summing to 62 s.", "Our DFT code, r²SCAN+rVV10 relaxation, 2 runs (12 atoms): 6 s (144 k-points, 2 steps) and 10 s (64 k-points, 6 steps) on 16 vCPUs (AMD EPYC).", "Our DFT code, r²SCAN+rVV10 single point with band energies (12 atoms, 144 k-points, bands at 61 k-points): 17 s on 16 vCPUs (AMD EPYC).", "Our DFT code, r²SCAN+rVV10 single point with band energies (12 atoms, 144 k-points, bands at 5 k-points): 17 s on 4 vCPUs (AMD EPYC).", "Our DFT code, r²SCAN+rVV10+SOC single point with band energies, 2 runs (12 atoms, 49 k-points): 16 s (bands at 9 k-points) and 18 s (with a search for the band edges over many further k-points) on 16 vCPUs (AMD EPYC).", "Together these used 24 vCPU-minutes."]}}